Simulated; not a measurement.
{"formula": "IrSbS", "space_group": "Pca2_1", "property": "surface energy and band edges", "of": {"face": "(0 0 1)", "terminations": ["Sb, with Ir at 0.71 Å beneath it as cut", "S, with Ir at 0.73 Å beneath it as cut"]}, "method": {"name": "r²SCAN on a slab, with HSE06 for the band edges that are marked so", "program": "dft", "known_error": "In our tests on ten faces, ionisation energies were on average 0.4 eV off in HSE06 and 0.8 in r²SCAN, and up to 1.1 and 1.7 too low (MgO), and seven faces' affinities 0.3 and 0.4 eV off on average, and up to 0.9 and 1.2; the surface energy is untested."}, "notes": ["The band edges given are the crystal's own.", "The surface stress is rough: in our test on one face of a metal, it went from 0.8 to 1.9 N/m with the mesh and the thickness.", "The cut breaks 5.4 Ir–S (2.49 Å) and 5.4 Ir–Sb (2.58 Å) bonds per nm², for the two new faces together.", "The slab's two sides differ, so its energy and stress are their means, and any pair of numbers is in the order of the terminations.", "The slab is bare and stoichiometric. A learned potential (PET-OMat) chose its cut and starting positions, from which r²SCAN relaxed it, with its middle held. A reconstruction may have been missed.", "The values leave out spin–orbit coupling.", "The remaining notes are on the crystal's structure and ground state.", "The gap in r²SCAN is typically 20 to 30% too narrow, by our tests."], "caution": "Some of these results are doubtful; see the notes after them.", "structure": {"cell": {"a": 6.079, "b": 6.066, "c": 6.079}, "sites": [["Ir", "4a", 0.0093, 0.2347, 0], ["Sb", "4a", 0.1194, 0.6344, 0.1166], ["S", "4a", 0.118, 0.1266, 0.3795]], "relaxed_in": "r²SCAN", "starting_structure": "a calculated one from the Materials Project", "slab": {"atoms": 36, "thickness_A": 18.2, "surface_cell": {"a": 6.07, "b": 6.08, "gamma": 90.0}}}, "values": {"mean_surface_energy_J_per_m2": 1.3, "ionisation_energy_eV": [5.67, 5.53], "electron_affinity_eV": [4.37, 4.24], "ionisation_energy_hse06_eV": [6.16, 5.58], "electron_affinity_hse06_eV": [4.35, 3.76], "work_function_eV": [4.94, 4.8], "mean_tensile_surface_stress_averaged_over_directions_N_per_m": 0.2, "outer_atoms_move_out_from_slab_middle_A": [{"Sb": 0.07}, {"S": -0.12}]}, "ground_state": {"method": "r²SCAN", "program": "dft", "energy_above_hull_meV_per_atom": 0, "magnetic_order": "none"}, "notes_on_the_results": {"notes": ["The slab has next to no gap, because its faces have states of their own or charge passes between them. Moments or a larger reconstruction could open a gap and lower the energy.", "The band edges in HSE06 rest on its gap for the crystal, of 1.82 eV. In our tests on eight semiconductors of Ru or Ir, HSE06's gaps were 0.3 eV wider than measured on average, and r²SCAN's were the nearer in six.", "HSE06 was run on a mesh that is coarse for a slab with no gap, so its band edges are less sure."]}, "run_times": {"this_property": ["The learned potential PET-OMat, first guess at the structure, which DFT may not use (12 atoms): 9 s on 4 vCPUs (AMD EPYC).", "The learned potential PET-OMat, screening and relaxations of candidate slabs, 3 runs (at most 128 atoms): from 40 s (1 face) to 4.8 min (12 faces) on 16 vCPUs (AMD EPYC), summing to 6.4 min.", "r²SCAN relaxation in a fixed cell, 7 runs (cell with vacuum): from 14 s (24 atoms, 9 k-points, 5 steps) to 67 s (36 atoms, 36 k-points, 6 steps) on 16 vCPUs (AMD EPYC), summing to 3.6 min.", "r²SCAN single point, 7 runs: from 9 s (24 atoms, 9 k-points, cell with vacuum) to 28 s (24 atoms, 16 k-points, cell with vacuum) on 4 vCPUs (AMD EPYC), summing to 2.1 min.", "r²SCAN single point, 8 runs: from 17 s (36 atoms, 25 k-points, cell with vacuum) to 59 s (36 atoms, 81 k-points, cell with vacuum) on 16 vCPUs (AMD EPYC), summing to 4.2 min.", "r²SCAN single point with band energies, 3 runs (36 atoms, cell with vacuum): from 44 s (25 k-points, bands at 16 k-points) to 74 s (81 k-points, bands at 16 k-points) on 16 vCPUs (AMD EPYC), summing to 2.9 min.", "r²SCAN single point with band energies, 2 runs (12 atoms, bands at 1 k-point): 10 s (36 k-points) and 16 s (5×5×5 k-mesh) on 4 vCPUs (AMD EPYC).", "HSE06 single point with band energies (12 atoms, 5×5×5 k-mesh, bands at 6 k-points): 84 s on 16 vCPUs (AMD EPYC).", "HSE06 single point, 3 runs (24 atoms, cell with vacuum): from 47 s (9 k-points) to 87 s (16 k-points) on 16 vCPUs (AMD EPYC), summing to 3.0 min.", "Together these used 5.9 vCPU-hours.", "These runs were for 3 cuts of its faces together."]}}